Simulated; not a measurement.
{"formula": "CePd2Ge", "space_group": "Pnma", "property": "electric field gradients and quadrupole couplings", "method": {"name": "r²SCAN", "program": "our DFT code", "known_error": "In our tests on 74 crystals, none a known magnet or with a U, 83 quadrupole couplings lay typically 10% from the measured ones, but small ones can be far off, and in four salts with nearly degenerate d orbitals Fe's Mössbauer splittings were mostly 1.6 to 3 times too large."}, "notes": ["The gradients are for atoms at rest. Vzz is the tensor's principal value of largest size. A coupling is the size of eQVzz/h, for the isotope's tabulated quadrupole moment Q (Stone, IAEA, INDC(NDS)-0833, 2021).", "Spin–orbit coupling is left out, which can move the gradients at and beside Ce. In our tests it moved some heavy elements' by next to nothing, and Bi's in Bi₂Se₃ by over half.", "The gradient at Pd is what is left of large parts that cancel. In our repeats of gradients over 0.3 × 10²¹ V/m² that passed our other checks, our DFT code's and VASP's sizes differed by over a quarter at 3 of 36 sites of Pd and 12 of 55 of Pt.", "The remaining notes are on the crystal's structure and ground state.", "r²SCAN leaves the 4f electron of trivalent Ce at the Fermi level, which can make an insulator a metal. A partly filled 4f shell has several states in r²SCAN, and a calculation can end in one that is up to 0.1 eV per atom above the lowest.", "r²SCAN can give a metal moments that are too large, or that the real one lacks, and can choose the wrong order."], "caution": "Some of these results are doubtful; see the notes after them.", "structure": {"cell": {"a": 7.769, "b": 6.946, "c": 5.766}, "sites": [["Ce", "4c", 0.0386, 0.25, 0.1556], ["Pd", "8d", 0.1751, 0.0509, 0.59], ["Ge", "4c", 0.3773, 0.25, 0.8429]], "relaxed_in": "r²SCAN", "starting_structure": "a calculated one from the Materials Project"}, "values": {"sites": {"Ce": {"Vzz_1e21_V_per_m2": null}, "Pd": {"Vzz_1e21_V_per_m2": -8.26, "asymmetry": 0.85, "isotope": "105Pd", "quadrupole_coupling_size_MHz": 132, "highest_NQR_line_MHz": 35.7}, "Ge": {"Vzz_1e21_V_per_m2": 4.99, "asymmetry": 0.99, "isotope": "73Ge", "quadrupole_coupling_size_MHz": 23.7, "highest_NQR_line_MHz": 3.61}}}, "ground_state": {"method": "r²SCAN", "program": "our DFT code", "energy_above_hull_meV_per_atom": 7, "magnetic_order": "ferromagnetic", "kind_of_order_is_decided_in_this_method": false}, "notes_on_the_results": {"notes": ["In 10²¹ V/m², Vzz comes out as +7.61 (asymmetry 0.57) at Ce. That isn't given as a value, since the f shell may be partly filled, and this calculation can't be relied on for which of its orbitals are filled.", "By Löwdin's projections, Ge's p orbital along the axis of Vzz holds 0.98 electrons, and the two across it 1.05 each on average. These counts move charge from anions to cations, so they compare only between sites with like neighbours, and to about 0.03 electron. In our tests an imbalance of under 0.2 electron followed the gradient poorly.", "At Pd, a coarser mesh of k-points may change the gradient by up to a quarter, or by 0.04 × 10²¹ V/m² where it is small.", "The gradients are those of the magnetic state, whose order, uneven filling of the orbitals or slight distortion can give a site a gradient or an asymmetry that the structure's symmetry forbids. Where it makes a site's atoms differ, the largest is given. Vzz runs from −8.26 to −7.98 at Pd. An NQR line leaves out the hyperfine field of that order, which would split it.", "Where the asymmetry is near 1, Vzz's sign and axis say little.", "The remaining notes are on the crystal's structure and ground state.", "The magnetic order is undecided, since the lowest states are too close to rank with confidence."]}, "run_times": {"this_property": ["Our DFT code, r²SCAN single point with electric field gradients, with its SCF unconverged, 4 runs (32 atoms, spin-polarised): from 14 min (90 k-points) to 53 min (168 k-points) on 16 vCPUs (AMD EPYC), summing to 2.0 h.", "Our DFT code, r²SCAN single point with electric field gradients, 2 runs (32 atoms, spin-polarised): 43 min (90 k-points) and 48 min (168 k-points) on 32 vCPUs.", "Our DFT code, r²SCAN single point, with its SCF unconverged (32 atoms, 180 k-points, spin-polarised): 30 min on 16 vCPUs (AMD EPYC).", "Our DFT code, r²SCAN single point (32 atoms, 180 k-points, spin-polarised): 3.7 h on 32 vCPUs (Intel Xeon).", "Together these used 208 vCPU-hours."]}}